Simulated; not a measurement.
{"formula": "Ca2RuO4", "space_group": "P2_1/c", "property": "dilute substitutional solute", "of": {"solute": "Bi"}, "method": {"name": "r²SCAN supercell, relaxed in a fixed cell and corrected for its strain", "program": "dft", "known_error": "In pure non-magnetic metals, plain r²SCAN missed 22 measured heats of solution by 0.13 eV on average and up to 0.5, 32 changes of volume by 0.6 Å³ and up to 3.8, with transition metals' the worst, and 18 bindings with a vacancy by 0.07 eV and up to 0.2, and all three heats at saturation were 0.3 to 0.7 eV too high; no compound was checked; no magnet was checked in this functional."}, "notes": ["An element's sites are numbered in the order in which the structure lists them.", "The remaining notes are on the crystal's structure and ground state.", "Without a U, r²SCAN can turn an insulating oxide or halide with moments into a metal.", "r²SCAN can give a metal moments that are too large, or that the real one lacks, and can choose the wrong order."], "caution": "The crystal's structure or ground state is in some doubt; see the notes after the results.", "structure": {"cell": {"a": 6.587, "b": 5.392, "c": 5.359, "beta": 112.57}, "sites": [["Ca", "4e", 0.3018, 0.0145, 0.6794], ["Ru", "2a", 0, 0, 0], ["O", "4e", 0.04, 0.6962, 0.8229], ["O", "4e", 0.3313, 0.0541, 0.1442]], "relaxed_in": "r²SCAN", "starting_structure": "a calculated one from the Materials Project"}, "values": {"replaces": "Ca", "heat_of_solution_from_its_element_eV": -0.07, "chemical_potential_of_the_replaced_atom_for_that_heat_from_its_element_eV": -4.67, "heat_of_solution_at_saturation_eV": 0.51, "change_of_volume_Å3_per_solute_atom": 5.3}, "ground_state": {"method": "r²SCAN", "program": "dft", "energy_above_hull_meV_per_atom": 24, "magnetic_order": "ferromagnetic"}, "notes_on_the_results": {"notes": ["One atom of Bi took the place of one of Ca or Ru or O in a ferromagnetic supercell of 112 atoms that repeats every 8.5 Å, and the atoms were relaxed in the fixed cell. Each of eight unlike sites was calculated.", "Its heat of solution on Ca is −0.07 eV, counted from rhombohedral Bi (space group R-3m), so dissolving it gives off heat. By these energies the host lies above a mixture of other phases, and so can't grow in equilibrium. The conditions that those would set stand in for its growth, and of them the one that favours the solute most is taken, with a chemical potential, counted from the element at 0 K, of −4.67 eV for Ca, in equilibrium with solid CaO from the Materials Project, solid CaRuO₃ from the Materials Project and solid Ca₄Ru₂O₉ (structure by analogy). The heat would be −0.07 eV on Ca, 1.10 eV on Ru, 1.15 eV on Ru, 4.90 eV on O1, 5.12 eV on O1, 5.54 eV on O2 and 5.85 eV on O2, in the growth that favours each. So those differences needn't be site preferences. The Bi prefers the site of Ca to that of Ru by 1.17 eV where the host is grown poorest in Ca or Ru, and the site of Ca to that of Ru by 1.37 eV where it is poorest in O. At saturation the heat on Ca is 0.51 eV, with chemical potentials, counted from the elements at 0 K, of −0.39 eV for Bi and −4.47 eV for Ca, in equilibrium with elemental Ru, solid CaO from the Materials Project, solid CaRuO₃ from the Materials Project and solid CaBi₂O₄ from the Materials Project. The higher the heat at saturation, the less dissolves. The host lies 24 meV per atom above its competing phases of other formulas, and is taken as level with them for the chemical potentials, which is a convention: setting them by the host and some of those phases could move a heat by many times that much.", "With the Bi on Ca, relaxing moves the nearest atoms: 5 O by between 0.16 Å inwards and 0.10 Å outwards. The Bi ends 0.11 Å off the site, and as nearest neighbours has 5 O at 2.19 to 2.59 Å. By the cell's stress and the host's bulk modulus, each atom of Bi would swell the crystal by 5.3 Å³, or 42% of a mean atom's volume. The Bi has next to no moment. It changes the crystal's net moment by −1.00 μB.", "On Ca the Bi would change the volume by +5.3 Å³, has next to no moment, and has 5 O at 2.19 to 2.58 Å. On Ru it would change the volume by +14.3 Å³, has next to no moment, and has 6 O at 2.13 Å. On Ru it would change the volume by +14.6 Å³, has next to no moment, and has 6 O at 2.12 to 2.15 Å.", "With the Bi on O1, a check fails. Of the 71 atoms over 5.1 Å away, it moves 2 by more than the 0.5 Å that is allowed. The largest such move is Ca's 0.66 Å, so the supercell may be too small for it, or the crystal unstable. With the Bi on O1, a check fails. Of the 71 atoms over 5.1 Å away, it moves 3 by more than the 0.5 Å that is allowed. The largest such move is Ca's 0.72 Å, so the supercell may be too small for it, or the crystal unstable. That bears only on a much dearer site's figure.", "No site between the atoms was calculated. Each cell was relaxed again after the Bi had been pushed 0.3 Å off its place, so that no symmetry could hold it. That lowered the cell's energy by 0.46 eV for the lone Bi on O2, and the results above are for that form. A lower form may still have been missed. Zero-point motion and the entropy of vibrations are left out.", "The remaining notes are on the crystal's structure and ground state.", "The crystal's relaxation began in space group Cmce with 14 atoms in the primitive cell, and didn't keep that symmetry.", "The gap depends on the magnetic order: on the k-points of the final runs in r²SCAN, an order with opposed spins at +6.4 meV per Ru has a gap of about 0.6 eV, where the given order has none.", "The ground state leaves out spin–orbit coupling, which is strong on Ru, and can change or remove the moments, and with them the order and any gap."]}, "run_times": {"this_property": ["Choice of a supercell, 2 runs: 1 to 2 s each on 16 vCPUs.", "r²SCAN single point (56 atoms, 210 k-points, spin-polarised): 16 s on one H100 GPU.", "r²SCAN single point, 4 runs (spin-polarised): from 6.7 min (56 atoms, 210 k-points) to 11 min (112 atoms, 105 k-points) on 16 vCPUs (AMD EPYC), summing to 34 min.", "r²SCAN single point, 7 runs (112 atoms, 105 k-points, spin-polarised): 9.2 to 12 min each on 32 vCPUs (AMD EPYC), summing to 71 min.", "r²SCAN relaxation in a fixed cell, 25 runs (112 atoms, 12 k-points, spin-polarised): from 2.4 min (6 steps) to 11 min (24 steps) on 16 vCPUs (AMD EPYC), summing to 2.0 h.", "Together these used 79 vCPU-hours and 16 s of an H100.", "Its runs, timed or not, include those on the perfect crystal, but not any shared ones behind its elements' energies and its competing phases."]}}